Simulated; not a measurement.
{"formula": "NiS2", "space_group": "Pa-3", "property": "the elastic constants, and the bulk, shear and Young's moduli", "method": {"name": "small strains, starting from the crystal as relaxed in rVV10", "program": "VASP 6.6.1", "run_in": "rVV10", "as_run": ["VASP strained the relaxed crystal, in rVV10."], "in_general": "The cell is strained slightly along each independent direction, its atoms are relaxed, and the elastic constants are read from the stresses, in the ground state's own method and magnetic order. The moduli are Hill's means for a dense polycrystal at 0 K. They say how a perfect crystal gives at first, and nothing of when it yields or breaks. Our DFT code, VASP or ABINIT gives the forces and stresses, and our own scripts fit the constants to them. Outside our DFT code they also relax the atoms, and they correct VASP's stress for its cutoff.", "caveats": ["The ground state's runs didn't search the filling of the open d or f shell, so a state of lower energy, perhaps with a gap, may have been missed."]}, "notes": ["VASP strained the relaxed crystal, in rVV10."], "values": {"bulk_modulus_in_GPa": 92, "shear_modulus_in_GPa": 48, "Young's_modulus_in_GPa": 123}, "structure": {"cell": {"a": 5.711}, "sites": [["Ni", "4a", 0, 0, 0], ["S", "8c", 0.3937, 0.3937, 0.3937]], "relaxed_in": "rVV10", "starting_structure": "a measured one from the Crystallography Open Database"}, "notes_on_the_results": {"notes": ["Elastic constants in GPa (atoms relaxed under strains of about 2%, averaged over magnetic domains): C₁₁ = 147, C₁₂ = 64.0, C₄₄ = 53.5.", "A polycrystal, by Hill's mean: bulk modulus 91.7 GPa, shear modulus 48.3 GPa, Young's modulus 123 GPa, Poisson's ratio 0.28."]}, "run_times": {"this_calculation": ["The learned potential PET-OMat, finite-difference Hessian to precondition DFT's relaxation, 7 runs (12 atoms): 10 to 13 s each on 4 vCPUs (Intel Xeon), summing to 76 s.", "VASP, rVV10 relaxation in a fixed cell for the elastic constants, 7 runs (12 atoms, 10×10×10 k-mesh, spin-polarised): from 32 min (3 steps) to 88 min (4 steps) on 16 vCPUs, summing to 8.0 h.", "Together these used 128 vCPU-hours."]}}